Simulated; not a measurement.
{"formula": "Cs2O", "space_group": "R-3m", "property": "effective masses", "method": {"name": "r²SCAN+rVV10 without spin–orbit coupling or phonons, as the bare bands' conductivity masses, averaged over each edge's carriers at 300 K", "program": "The DFT code and BoltzTraP2 26.3.1", "known_error": "In our tests against HSE06 with spin–orbit coupling, r²SCAN's mean masses were 8% off for the electrons of 12 semiconductors and 13% off for the holes of nine, which were mostly too light."}, "notes": ["A carrier's mass is the harmonic mean over directions.", "The distance to the next band is the least at one k-point, among the states within 0.1 eV of the edge.", "Coordinates of k are in the reciprocal axes of the conventional cell.", "The remaining notes are on the crystal's structure and ground state.", "The gap in r²SCAN+rVV10 is typically 20 to 30% too narrow, by our tests."], "structure": {"cell": {"a": 4.132, "c": 19.421}, "sites": [["Cs", "6c", 0, 0, 0.2553], ["O", "3a", 0, 0, 0]], "relaxed_in": "r²SCAN+rVV10", "starting_structure": "a measured one from the Crystallography Open Database"}, "values": {"electron_mass_mₑ": 0.38, "electron_masses_by_direction_mₑ": {"in the ab plane": 0.37, "along c": 0.42}, "electron_density_of_states_mass_mₑ": 0.38, "effective_density_of_conduction_states_at_300_K_per_cm3": 5.8e+18, "conduction_bottom_at": "Γ", "distance_to_the_next_conduction_band_eV": 2.21, "hole_mass_mₑ": 3.0, "hole_masses_by_direction_mₑ": {"in the ab plane": 3.0, "along c": 2.9}, "hole_density_of_states_mass_mₑ": 5.6, "effective_density_of_valence_states_at_300_K_per_cm3": 3.4e+20, "valence_top_at": "zone-boundary point k = (0.5, 0, 0.5)", "distance_to_the_next_valence_band_eV": 0.15}, "ground_state": {"method": "r²SCAN+rVV10", "program": "dft", "energy_above_hull_meV_per_atom": 0, "magnetic_order": "none"}, "run_times": {"this_property": ["r²SCAN+rVV10 single point with band energies, 6 runs (3 atoms, 108 k-points): from 5 s (bands at 58 k-points) to 9 s (bands at 320 k-points) on 4 vCPUs (AMD EPYC), summing to 39 s.", "BoltzTraP2, band interpolation and Boltzmann transport (3 atoms, 4 bands, 551 irreducible k-points): 27 s on 4 vCPUs (AMD EPYC).", "Together these used 4.4 vCPU-minutes."]}}